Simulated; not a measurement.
{"formula": "Ca2Pt3ZnAl4", "space_group": "P-4m2", "property": "electric field gradients and quadrupole couplings", "method": {"name": "r²SCAN", "program": "our DFT code", "known_error": "In our tests on 74 crystals, 83 quadrupole couplings of various elements lay typically 10% from the measured ones, and within 25% four times in five, though small ones can be far off."}, "notes": ["The gradients are for atoms at rest. Vzz is the tensor's principal value of largest size. A coupling is the size of eQVzz/h, for the isotope's tabulated quadrupole moment Q (Stone, IAEA, INDC(NDS)-0833, 2021). A site's number counts its element's sites in the structure's order. The gradients are calculated with harder PAW data than usual, which can change the gradients at elements other than Pt by about a tenth.", "Spin–orbit coupling is left out, which can move the gradients at and beside Pt. In our tests it moved some heavy elements' by next to nothing, and Bi's in Bi₂Se₃ by over half.", "At Ca, Zn, Al1, Al2 and Al3, a coarser mesh of k-points may change the gradient by up to a quarter, or by 0.04 × 10²¹ V/m² where it is small."], "caution": "Some of these results are doubtful; see the notes after them.", "structure": {"cell": {"a": 4.2, "c": 10.621}, "sites": [["Ca", "2g", 0, 0.5, 0.2496], ["Pt", "1a", 0, 0, 0], ["Pt", "2g", 0, 0.5, 0.6324], ["Zn", "1b", 0.5, 0.5, 0], ["Al", "1c", 0.5, 0.5, 0.5], ["Al", "1d", 0, 0, 0.5], ["Al", "2g", 0, 0.5, 0.8674]], "relaxed_in": "r²SCAN", "starting_structure": "a calculated one from the Alexandria database"}, "values": {"sites": {"Ca": {"Vzz_1e21_V_per_m2": 1.62, "asymmetry": 0.14, "isotope": "43Ca", "quadrupole_coupling_size_MHz": 1.59, "highest_NQR_line_MHz": 0.341}, "Zn": {"Vzz_1e21_V_per_m2": 0.35, "asymmetry": 0.0, "isotope": "67Zn", "quadrupole_coupling_size_MHz": 1.04, "highest_NQR_line_MHz": 0.313}, "Al1": {"Vzz_1e21_V_per_m2": -0.24, "asymmetry": 0.0, "isotope": "27Al", "quadrupole_coupling_size_MHz": 0.858, "highest_NQR_line_MHz": 0.257}, "Al2": {"Vzz_1e21_V_per_m2": -0.32, "asymmetry": 0.0, "isotope": "27Al", "quadrupole_coupling_size_MHz": 1.13, "highest_NQR_line_MHz": 0.34}, "Al3": {"Vzz_1e21_V_per_m2": 1.42, "asymmetry": 0.69, "isotope": "27Al", "quadrupole_coupling_size_MHz": 5.04, "highest_NQR_line_MHz": 1.4}}}, "ground_state": {"method": "r²SCAN", "program": "our DFT code", "energy_above_hull_meV_per_atom": 34, "magnetic_order": "none"}, "notes_on_the_results": {"notes": ["At Pt1, a coarser mesh of k-points changes the gradient by 13%.", "By Löwdin's projections, Pt1's d orbitals hold 9.13 electrons, and dxy + dx²−y² − (dxz + dyz)/2 − dz² is −0.02, with z along the axis of Vzz; Pt2's d orbitals hold 9.10 electrons, and dxy + dx²−y² − (dxz + dyz)/2 − dz² is +0.04, with z along the axis of Vzz. These counts move charge from anions to cations, so they compare only between sites with like neighbours, and to about 0.03 electron. A positive imbalance makes Vzz more positive, but uneven p orbitals, which aren't counted, often outweigh it.", "The gradient at Pt1 and Pt2 is what is left of large parts that cancel. In our repeats of gradients over 0.3 × 10²¹ V/m² that passed our other checks, our DFT code's and VASP's sizes differed by over a quarter at 3 of 36 sites of Pd and 12 of 55 of Pt."]}, "run_times": {"this_property": ["Our DFT code, r²SCAN single point with electric field gradients (10 atoms, 2,250 k-points, 800 eV cutoff): 60 s on 16 vCPUs (AMD EPYC).", "Our DFT code, r²SCAN single point with electric field gradients (10 atoms, 968 k-points, 800 eV cutoff): 97 s on 4 vCPUs (AMD EPYC).", "Our DFT code, r²SCAN single point (10 atoms, 486 k-points): 28 s on 4 vCPUs (AMD EPYC).", "Together these used 24 vCPU-minutes."]}}